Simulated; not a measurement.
{"formula": "Ag2SnGeBr6", "space_group": "R3", "property": "Mössbauer parameters", "of": {"nucleus": "119Sn"}, "method": {"name": "r²SCAN+rVV10", "program": "dft", "known_error": "In our tests its isomer shifts missed 27 measured ones by 0.12 mm/s on average, and its splittings were typically a quarter off, and too large for tin(II)."}, "notes": ["The parameters are for atoms at rest. Velocities are for the γ ray of 23.87 keV. The splitting has the sign of eQVzz, for the excited level's tabulated quadrupole moment Q of −132 mb (Stone, IAEA, INDC(NDS)-0833, 2021).", "The isomer shift is against CaSnO₃ or SnO₂, from the density at the nucleus by a straight line that is fitted to the measured shifts of 27 sites. How well it ranks similar crystals hasn't been tested.", "Spin–orbit coupling is left out, which can move the gradients at and beside Sn. In our tests it moved some heavy elements' by next to nothing, and Bi's in Bi₂Se₃ by over half.", "The remaining notes are on the crystal's structure and ground state.", "r²SCAN+rVV10 puts Cu's and Ag's filled d levels too high, so such a compound's gap is typically 1 to 2 eV too narrow, and can close."], "values": {"sites": {"Sn": {"isomer_shift_mm_per_s": 3.99, "quadrupole_splitting_mm_per_s": 0.38, "Vzz_1e21_V_per_m2": -4.64, "asymmetry": 0, "Vzz_axis": "along c"}}}, "structure": {"cell": {"a": 7.273, "c": 19.848}, "sites": [["Ag", "3a", 0, 0, 0], ["Ag", "3a", 0, 0, 0.4842], ["Sn", "3a", 0, 0, 0.1812], ["Ge", "3a", 0, 0, 0.6692], ["Br", "9b", 0.0038, 0.3097, 0.0956], ["Br", "9b", 0.0224, 0.6299, 0.2612]], "relaxed_in": "r²SCAN+rVV10", "starting_structure": "a calculated one from the Alexandria database"}, "ground_state": {"method": "r²SCAN+rVV10", "program": "dft", "energy_above_hull_meV_per_atom": 37, "magnetic_order": "none"}, "notes_on_the_results": {"notes": ["By Löwdin's projections, Sn's valence shell holds 1.93 s and 1.49 p electrons, of which the p orbital along the axis of Vzz holds 0.53 electrons, and the two across it 0.48 each on average. These counts move charge from anions to cations, so they compare only between sites with like neighbours, and to about 0.03 electron. In our tests an imbalance of under 0.2 electron followed the gradient poorly. In a few test crystals an s electron was worth about +3.6 mm/s of shift, and a p electron −0.4."]}, "run_times": {"this_property": ["r²SCAN+rVV10 single point with electric field gradients (10 atoms, 5×5×5 k-mesh): 40 s on 4 vCPUs (Intel Xeon).", "r²SCAN+rVV10 single point (10 atoms, 5×5×5 k-mesh): 49 s on 4 vCPUs (Intel Xeon).", "Together these used 5.9 vCPU-minutes."]}}